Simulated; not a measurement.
{"material": "amorphous Nb₃₇La₃₆Hf₂₇ oxide", "nominal_atomic_percent": {"Hf": 8.99, "La": 11.98, "Nb": 12.31, "O": 66.72}, "how_its_cells_were_made": "The learned potential PET-MAD-S 1.6 cooled 6 melts of about 99 atoms (starting temperature 4200 to 4500 K) at 92 to 99 K/ps, with its pressure corrected to DFT's, to 45% of their starting temperature, and then to 300 K in a few ps. VASP, in r²SCAN+rVV10 without spin, then relaxed each glass's atoms and volume at 0 K. Springs kept the hot anions from pairing. So fast a quench leaves more disorder than a real glass has, and the composition may really crystallise or unmix.", "cell": "Number 5 of 6. One cell's values scatter about the glass's.", "atoms_in_the_cell": {"Hf": 9, "La": 12, "Nb": 12, "O": 66}, "structure": {"method": "A learned potential's quench, last relaxed in r²SCAN+rVV10 by our DFT code.", "cubic_cell_side_angstrom": 11.089, "positions_angstrom": {"Hf": [[8.16, 2.28, 1.02], [2.83, 3.52, 1.28], [8.39, 1.75, 8.41], [8.18, 6.35, 4.36], [10.68, 4.28, 6.51], [5.99, 4.14, 2.82], [10.41, 3.44, 3.01], [1.37, 0.72, 2.32], [1.59, 6.88, 0.73]], "La": [[3.03, 5.07, 8.38], [2.36, 0.82, 10.07], [7.79, 9.45, 7.05], [9.97, 10.46, 11.08], [0.04, 7.56, 6.02], [7.31, 5.11, 7.43], [3.04, 5.35, 4.37], [7.22, 10.03, 2.76], [3.65, 9.85, 4.9], [9.04, 6.05, 1.18], [5.99, 10.79, 10.47], [10.92, 3.44, 10.0]], "Nb": [[2.51, 8.52, 9.22], [10.3, 7.24, 9.27], [11.01, 8.94, 3.03], [7.01, 7.46, 9.95], [9.77, 0.83, 4.94], [4.69, 1.18, 2.77], [2.3, 2.14, 6.48], [11.02, 10.82, 7.7], [5.17, 7.5, 1.79], [5.2, 1.6, 7.62], [6.13, 4.36, 10.62], [5.01, 7.35, 6.53]], "O": [[6.43, 2.14, 2.35], [7.73, 5.42, 9.94], [7.04, 9.19, 9.22], [2.65, 6.71, 10.05], [5.88, 7.01, 8.44], [9.83, 3.64, 1.05], [2.95, 0.49, 3.55], [10.39, 2.89, 5.02], [10.99, 5.96, 10.73], [2.18, 3.4, 10.47], [3.68, 9.61, 10.07], [11.07, 5.94, 8.1], [9.34, 3.61, 8.04], [9.6, 5.24, 3.32], [1.15, 2.8, 2.5], [6.36, 8.63, 0.54], [3.36, 7.72, 1.37], [5.24, 4.49, 9.06], [9.45, 9.57, 2.11], [9.21, 1.83, 10.27], [9.27, 5.64, 6.04], [3.74, 2.94, 7.59], [4.14, 3.2, 3.12], [5.2, 11.0, 1.55], [8.97, 7.85, 10.67], [2.05, 5.28, 1.85], [9.52, 1.29, 6.82], [6.98, 4.67, 4.42], [6.75, 0.42, 8.03], [3.13, 7.65, 7.66], [9.19, 1.89, 2.92], [5.85, 6.35, 0.11], [3.9, 0.78, 6.45], [7.35, 4.28, 1.34], [4.88, 5.87, 2.79], [6.84, 2.56, 10.44], [10.74, 8.71, 8.1], [3.84, 7.5, 5.07], [4.49, 5.45, 6.49], [5.24, 8.74, 3.15], [1.08, 9.84, 1.78], [1.01, 5.46, 5.57], [1.0, 0.77, 6.28], [9.28, 10.77, 8.67], [5.46, 0.27, 4.16], [1.7, 10.11, 8.32], [4.72, 4.03, 0.76], [7.89, 0.25, 0.8], [5.34, 9.24, 6.58], [0.79, 8.4, 10.33], [1.2, 3.42, 7.55], [2.39, 3.09, 5.03], [7.4, 7.08, 2.66], [0.1, 7.35, 2.04], [3.1, 1.46, 1.22], [0.39, 1.19, 8.87], [9.6, 7.97, 4.34], [0.53, 0.97, 0.47], [6.71, 2.79, 7.4], [8.57, 7.23, 8.31], [4.57, 1.21, 9.3], [6.85, 7.13, 5.85], [10.2, 10.13, 6.05], [11.07, 0.11, 3.73], [1.23, 8.75, 4.43], [8.17, 0.0, 4.75]]}}, "density": {"method": "The volume that VASP's r²SCAN+rVV10 gave after the learned potential's quench.", "known_error": "It was 4% from the measured density (root mean square) in 45 oxide glasses and dense films.", "g_per_cm3": 6.63}, "thermal_conductivity": {"method": "Calculated by the harmonic theory of Allen and Feldman, in r²SCAN+rVV10 without spin, by our plane-wave PAW DFT code. That relaxed the cell's atoms again at its volume, to 0.003 eV/Å, and found its force constants by perturbation theory, at 500 eV and Γ. They were interpolated to 4×4×4 wavevectors, with the long-ranged forces of the Born charges. A mode's diffusivity sums its couplings to the others by the heat flux, and we gave that sum's delta function a Gaussian's standard deviation of 1 meV, which is four spacings of the lower half of the modes. The modes have Bose–Einstein statistics, and the structure is frozen at every temperature. Anharmonicity, the long free paths of sound waves, any electrons' heat and a film's interfaces are left out.", "known_error": "It usually reads low, and it failed its check on films. For about 55 bulk oxide glasses at room temperature, it gave a median 0.8 of the measured value, and 0.65 to 1.1 for eight in ten. About a quarter of those were measured as diffusivities, which we multiplied by our own heat capacities. For 19 oxide and nitride films the median was 0.8 too, but that range was 0.5 to 1.6, and it predicted the changes between one laboratory's films no better than assuming none. In–Zn and In–Ga–Zn oxides read 0.45 to 0.75, and no oxide of Hf or Zr could be checked. Other temperatures are nearly unchecked, and the cold values can be much lower still, as Si₃N₄'s was at 100 K.", "at_300_k_w_per_m_k": 0.778, "along_x_y_and_z_at_300_k_w_per_m_k": [0.832, 0.765, 0.736], "by_temperature_w_per_m_k": {"100 K": 0.405, "150 K": 0.547, "200 K": 0.651, "250 K": 0.725, "300 K": 0.778, "400 K": 0.843, "500 K": 0.879, "600 K": 0.901}}, "dielectric_response": {"method": "Perturbation theory in r²SCAN+rVV10 by our DFT code, on a shifted 2×2×2 mesh, with the ions' part from the harmonic modes at Γ. One soft mode can dominate that part in a cell.", "known_error": "These weren't themselves checked against measurements. In 356 oxide cells both constants were a median 2% above those of a method in VASP, whose static constant erred by about 25% against measured oxides. That one was 1.6 to 1.8 times too high for five of nine films with much La or Zr, and only 0.4 to 0.6 of the four highest measured constants, those of Nb₂O₅, SrTa₂O₆, LaLuO₃ and a bismuth borate.", "electronic_dielectric_constant": 4.56, "static_dielectric_constant": 28.8, "mean_born_charges_e": {"Hf": 5.14, "La": 4.38, "Nb": 5.71, "O": -2.54}}, "run_times": ["r²SCAN+rVV10 relaxation, perturbation theory with a field and Allen–Feldman sums in our DFT code (99 atoms): 675 s on 16 vCPUs (AMD EPYC)."]}